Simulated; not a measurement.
{"formula": "CaNbO3", "space_group": "Pnma", "property": "surface energy and work function", "of": {"face": "(0 0 1)", "termination": "2 O, with O at 0.64 Å beneath it as cut"}, "method": {"name": "r²SCAN on a slab", "program": "dft", "known_error": "In our r²SCAN tests, work functions were 0.2 eV too low on average and up to 0.7 (37 faces of 16 crystals), and five elements' mean surface energies within 21% of measurement; compounds' are untested."}, "notes": ["The surface stress is rough: in our test on one face of a metal, it went from 0.8 to 1.9 N/m with the mesh and the thickness.", "The cut breaks 13.5 Ca–O (2.38 to 2.66 Å) and 9.0 Nb–O (2.04 Å) bonds per nm², for the two new faces together.", "The slab is bare and stoichiometric. A learned potential (PET-OMat) chose its cut and starting positions, from which r²SCAN relaxed it. A reconstruction may have been missed, and no other thickness was tried."], "structure": {"cell": {"a": 5.654, "b": 7.871, "c": 5.494}, "sites": [["Ca", "4c", 0.0516, 0.25, 0.4904], ["Nb", "4a", 0, 0, 0], ["O", "4c", 0.4748, 0.25, 0.5842], ["O", "8d", 0.2043, 0.5445, 0.6999]], "relaxed_in": "r²SCAN", "starting_structure": "a calculated one from the Materials Project", "slab": {"atoms": 40, "thickness_A": 11.0, "surface_cell": {"a": 5.65, "b": 7.87, "gamma": 90.0}}}, "values": {"surface_energy_J_per_m2": 1.37, "work_function_eV": 2.82, "tensile_surface_stress_averaged_over_directions_N_per_m": 2.5, "outer_atoms_move_out_from_slab_middle_A": {"O": -0.22}}, "ground_state": {"method": "r²SCAN", "program": "dft", "energy_above_hull_meV_per_atom": 62, "magnetic_order": "none"}, "run_times": {"this_property": ["The learned potential PET-OMat, first guess at the structure, which DFT may not use (20 atoms): 11 s on 4 vCPUs (AMD EPYC).", "The learned potential PET-OMat, screening and relaxations of candidate slabs, 3 runs (at most 112 atoms): from 1.9 min (1 face) to 3.7 min (12 faces) on 16 vCPUs, summing to 7.9 min.", "r²SCAN relaxation in a fixed cell, 3 runs (40 atoms, cell with vacuum): from 3.2 min (35 k-points, 7 steps) to 5.1 min (49 k-points, 6 steps) on 16 vCPUs (AMD EPYC), summing to 13 min.", "r²SCAN single point, 6 runs: from 17 s (20 atoms, 840 k-points) to 71 s (40 atoms, 100 k-points, cell with vacuum) on 16 vCPUs, summing to 4.2 min.", "Together these used 6.7 vCPU-hours.", "These runs were for 3 cuts of its faces together."]}}